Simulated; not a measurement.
{"formula": "LiAl2(OH)6Cl", "space_group": "P6_3/mcm", "property": "band gap", "method": {"name": "HSE06, without phonons or spin–orbit coupling, but for the values that name the coupling", "program": "dft"}, "notes": ["Whether the gap is direct is left open, since the calculated cell is nearly 3 copies of a smaller one, whose bands it folds together."], "values": {"band_gap_eV": 6.68, "gap_type": null, "least_direct_gap_eV": null, "band_gap_with_spin_orbit_eV": 6.67}, "structure": {"cell": {"a": 5.077, "c": 14.2}, "sites": [["Li", "2b", 0, 0, 0], ["Al", "4d", "1/3", "2/3", 0], ["O", "12k", 0.3656, 0, 0.0684], ["H", "12k", 0.3119, 0, 0.1338], ["Cl", "2a", 0, 0, 0.25]], "relaxed_in": "r²SCAN+rVV10", "starting_structure": "a calculated one from the Materials Project"}, "ground_state": {"method": "r²SCAN+rVV10", "program": "dft", "energy_above_hull_meV_per_atom": 0, "band_gap_eV": 5.64, "magnetic_order": "none"}, "notes_on_the_results": {"notes": ["The gap with spin–orbit coupling is HSE06's, less the 0.01 eV that the coupling takes from the gap in r²SCAN on this structure."], "on_the_method": {"known_error": "In our tests on 19 crystals other than halides to which it gave over 6 eV, HSE06 missed the measured gap, mostly an edge of absorption, by 0.65 eV on average, and was usually too narrow."}}, "run_times": {"this_property": ["HSE06 single point with band energies (32 atoms, 32 k-points, bands at 2 k-points): 17 s on 16 vCPUs (AMD EPYC).", "r²SCAN single point (32 atoms, 50 k-points): 10 s on 4 vCPUs (AMD EPYC).", "r²SCAN single point (32 atoms, 192 k-points): 6 s on 16 vCPUs (AMD EPYC).", "r²SCAN single point with band energies (32 atoms, 50 k-points, bands at 38 k-points): 8 s on 16 vCPUs (AMD EPYC).", "r²SCAN single point with band energies (32 atoms, 50 k-points, bands at 12 k-points): 10 s on 4 vCPUs (AMD EPYC).", "r²SCAN+SOC single point with band energies (32 atoms, 50 k-points, with a search for the band edges over many further k-points): 10 s on 16 vCPUs (AMD EPYC).", "Together these used 12 vCPU-minutes.", "Of these, the runs added for a study of the band edges with spin–orbit coupling (methods run: r²SCAN, r²SCAN+SOC) used 7.7 vCPU-minutes.", "A calculation may also rest on runs that weren't added for it."]}}